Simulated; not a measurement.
{"formula": "Y3Rh7Cu2", "space_group": "R-3m", "property": "plasma frequency and Fermi velocity", "method": {"name": "r²SCAN", "program": "The DFT code and BoltzTraP2 26.3.1", "known_error": "In our tests on 28 metals, its plasma frequencies missed the measured ones by 13% in the median and were mostly too high, most of all in the magnets Fe and FeSn, at 1.7 and 2.6 times the measured."}, "notes": ["BoltzTraP2 interpolated the bands from 826 irreducible k-points. The sums over the Fermi surface are at 300 K, without spin–orbit coupling. The plasma frequency is Drude's, unscreened. All electrons are taken to have one mean free path λ, which isn't calculated. Correlations that make electrons heavier are left out."], "structure": {"cell": {"a": 5.255, "c": 25.128}, "sites": [["Y", "3a", 0, 0, 0], ["Y", "6c", 0, 0, 0.1401], ["Rh", "3b", 0, 0, 0.5], ["Rh", "18h", 0.1649, 0.8351, 0.2514], ["Cu", "6c", 0, 0, 0.3339]], "relaxed_in": "r²SCAN", "starting_structure": "a calculated one from the Alexandria database"}, "values": {"plasma_frequency_eV": 3.09, "rms_fermi_velocity_1e5_m_per_s": 3.21, "resistivity_times_mean_free_path_1e-16_ohm_m2": 18.2, "lowest_plasma_frequency_eV": 1.74, "highest_plasma_frequency_eV": 3.57, "resistivity_times_mean_free_path_along_best_axis_1e-16_ohm_m2": 14.0, "resistivity_times_mean_free_path_along_worst_axis_1e-16_ohm_m2": 45.3}, "ground_state": {"method": "r²SCAN", "program": "dft", "energy_above_hull_meV_per_atom": 6, "magnetic_order": "none"}, "notes_on_the_results": {"notes": ["The plasma frequency is 3.57 eV in the ab plane and 1.74 along c, with a root mean square of 3.09. On their own k-mesh, these sums have 0.59 states per eV and atom at the Fermi level.", "The resistivity times λ is 14.0 × 10⁻¹⁶ Ω m² in the ab plane and 45.3 along c, with a harmonic mean of 18.2."]}, "run_times": {"this_property": ["r²SCAN single point with band energies (12 atoms, 256 k-points, bands at 48 k-points): 31 s on 4 vCPUs (Intel Xeon).", "r²SCAN single point with band energies, 6 runs (12 atoms, 256 k-points): from 16 s (bands at 132 k-points) to 43 s (bands at 320 k-points) on 16 vCPUs (Intel Xeon), summing to 3.1 min.", "BoltzTraP2, band interpolation and Boltzmann transport, 4 runs (12 atoms): from 3 s (10 bands, 48 irreducible k-points) to 10 s (10 bands, 826 irreducible k-points) on 4 vCPUs (AMD EPYC), summing to 22 s.", "Together these used 53 vCPU-minutes."]}}